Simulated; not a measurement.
{"formula": "CoFeAlO4", "space_group": "P4_1", "property": "band gap", "method": {"name": "HSE06, without phonons or spin–orbit coupling", "program": "dft", "known_error": "In our tests on 44 magnetic insulators of 3d metals, HSE06 missed the measured gap, mostly an edge of absorption, by 0.7 eV on average, and was usually too wide."}, "notes": ["The least direct gap is taken within one spin.", "HSE06's band edges were sought on its k-mesh, at points where the ground state's bands lie at or near their edges, and where its own levels pointed to a narrower gap. So a place that symmetry doesn't fix is usually taken from those bands, and is only rough.", "Excitations within a partly filled d shell can absorb light far below this gap.", "Coordinates of k are in the reciprocal axes of the conventional cell.", "The remaining notes are on the crystal's structure and ground state.", "r²SCAN+U can choose the wrong magnetic order, or give one to a crystal that really has none.", "With a U, an order of the d orbitals can distort a crystal far more than it really does."], "values": {"band_gap_eV": 2.53, "gap_type": "indirect, but nearly direct", "valence_top_at": "near k = (0.5, 0.5, 0.38)", "conduction_bottom_at": "near k = (0.13, 0.2, 0)", "least_direct_gap_eV": 2.55, "least_direct_gap_at": "M", "sizes_of_the_largest_moments_within_atomic_spheres_μB": {"Fe": 4.04, "Co": 2.64, "O": 0.21}}, "structure": {"cell": {"a": 5.853, "c": 8.244}, "sites": [["Co", "4a", 0.001, 0.2431, 0], ["Fe", "4a", 0.2402, 0.4994, 0.7524], ["Al", "4a", 0.2539, 0.2556, 0.3764], ["O", "4a", 0.0003, 0.2569, 0.2553], ["O", "4a", 0.003, 0.74, 0.2476], ["O", "4a", 0.256, 0.5048, 0.5054], ["O", "4a", 0.2601, 0.498, 0.9967]], "relaxed_in": "r²SCAN+U (U = 2.3 eV on Co and 2.5 eV on Fe)", "starting_structure": "a calculated one from the Open Quantum Materials Database"}, "ground_state": {"method": "r²SCAN+U", "program": "dft", "energy_above_hull_meV_per_atom": 67, "band_gap_eV": 1.82, "magnetic_order": "ferromagnetic"}, "notes_on_the_results": {"notes": ["Both edges belong to the minority spin.", "The remaining notes are on the crystal's structure and ground state.", "The crystal's structure is within 0.1 Å of space group P4_122.", "The crystal's relaxation began in space group P4_122 with 28 atoms in the primitive cell, and didn't keep that symmetry."]}, "run_times": {"this_property": ["HSE06 single point with band energies (28 atoms, 32 k-points, bands at 2 k-points, spin-polarised): 2.6 min on 16 vCPUs (Intel Xeon)."]}}